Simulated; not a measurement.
{"formula": "Li2CdSn", "space_group": "F-43m", "property": "Seebeck coefficient against doping and temperature", "of": {"carriers": "holes"}, "method": {"name": "Boltzmann equation at a constant relaxation time, on HSE06's bands with spin–orbit coupling, as our own script fitted them to its levels and r²SCAN's", "program": "The DFT code and BoltzTraP2 26.3.1", "known_error": "In our tests on five undoped semimetals at 300 K, it had the wrong sign in two, and missed the measured coefficients by 8 to 79 μV/K, while it gave another, Fe₂VAl, a false gap of about 1 eV. In later tests with the DFT code on ScAs and WSi₂, whose bands overlap by over 1 eV, it had the right signs, and missed their small coefficients by up to 7 μV/K. Our only test on a doped crystal whose bands overlap by over 0.1 eV in r²SCAN was Cu₃SbSe₄, which is really a semiconductor, and there it missed measured coefficients by up to 370 μV/K."}, "notes": ["BoltzTraP2 interpolated the bands from 594 k-points that symmetry leaves distinct, and misses further points near the edges by about 1 meV.", "Each mass is that of one parabolic band with as many holes and the same conductivity or Seebeck coefficient. Those are of the holes alone, and count the undoped crystal's own among them.", "While one sign of carrier conducts, the coefficient depends on how the relaxation time changes with energy, and not on its length. The second set of values has scattering in proportion to the density of states, which in doped crystals missed measurements by more, nearly always falling short, and sometimes had the wrong sign. Among undoped semimetals it had the measured sign in CoSi, NbP, NbAs, TaAs and ScAs, but on r²SCAN's bands not in Fe₂VAl.", "Doping only moves the Fermi level in the static crystal's bands, which is crude at 10²¹ per cm³. Phonon drag and polarons are left out, and whether the crystal can be so doped or so heated isn't calculated."], "caution": "Some of these results are doubtful; see the notes after them.", "structure": {"cell": {"a": 6.768}, "sites": [["Li", "4a", 0, 0, 0], ["Li", "4c", 0.25, 0.25, 0.25], ["Cd", "4b", 0.5, 0.5, 0.5], ["Sn", "4d", 0.75, 0.75, 0.75]], "relaxed_in": "r²SCAN", "starting_structure": "a calculated one from the Materials Cloud three-dimensional crystals database, as copied in the data set Massive Atomic Diversity"}, "values": {"net_doping_per_cm3": [1e+18, 1e+19, 1e+20, 1e+21], "seebeck_coefficient_microvolt_per_K": {"300 K": [19, 21, 38, 18], "600 K": [32, 34, 56, 36], "900 K": [31, 34, 57, 53]}, "seebeck_coefficient_with_scattering_by_density_of_states_microvolt_per_K": {"300 K": [51, 53, 61, 7], "600 K": [76, 76, 73, 13], "900 K": [81, 81, 77, 20]}, "conductivity_over_relaxation_time_1e18_per_ohm_m_s": {"300 K": [21, 22, 26, 130], "600 K": [27, 27, 32, 130], "900 K": [35, 36, 39, 130]}, "undoped_seebeck_coefficient_microvolt_per_K": {"300 K": 18, "600 K": 31, "900 K": 31}, "undoped_seebeck_coefficient_with_scattering_by_density_of_states_microvolt_per_K": {"300 K": 51, "600 K": 76, "900 K": 81}, "undoped_conductivity_over_relaxation_time_1e18_per_ohm_m_s": {"300 K": 21, "600 K": 27, "900 K": 35}, "undoped_carriers_of_each_sign_per_cm3": {"300 K": 7.9e+19, "600 K": 1.1e+20, "900 K": 1.5e+20}, "fermi_level_below_the_valence_band_top_eV": {"300 K": [0.21, 0.21, 0.26, 0.68], "600 K": [0.22, 0.22, 0.27, 0.67], "900 K": [0.24, 0.24, 0.28, 0.66]}, "conductivity_mass_in_electron_masses": {"300 K": [0.15, 0.15, 0.15, 0.21], "600 K": [0.15, 0.15, 0.16, 0.21], "900 K": [0.16, 0.16, 0.17, 0.21]}, "seebeck_mass_in_electron_masses": {"300 K": [0.47, 0.47, 0.51, 0.59], "600 K": [0.49, 0.49, 0.51, 0.59], "900 K": [0.51, 0.51, 0.52, 0.6]}, "highest_power_factor_over_relaxation_time_1e10_W_per_m_K2_s": {"300 K": 6.4, "600 K": 20, "900 K": 39}, "doping_at_that_power_factor_per_cm3": {"300 K": 2e+20, "600 K": 4e+20, "900 K": 6e+20}, "seebeck_coefficient_at_that_power_factor_microvolt_per_K": {"300 K": 39, "600 K": 59, "900 K": 66}, "overlap_of_these_bands_eV": 0.28}, "ground_state": {"method": "r²SCAN", "program": "dft", "energy_above_hull_meV_per_atom": 0, "magnetic_order": "none"}, "notes_on_the_results": {"notes": ["The bands are r²SCAN's, corrected by a fit to HSE06's own levels at 57 k-points. Near the edges the fit misses a point that is left out of it by about 3 meV, on average.", "The bands have an overlap of 0.28 eV, against an overlap of 0.24 eV in r²SCAN with spin–orbit coupling. A narrow gap or an overlap can change much with the method, and these results with it.", "Within 0.3 eV of their top, the valence bands have maxima at Γ (one valley, shared by 2 bands).", "If the real crystal has a gap, even HSE06 may leave it too narrow or closed, since the structure was relaxed without one, which can move the bonds that set it.", "The undoped crystal's own electrons and holes change the coefficient by 10 μV/K or more up to 10²⁰ per cm³ at 300 K, up to 10²⁰ at 600 K and up to 10²⁰ at 900 K, and the second set's often at heavier doping and lower temperature too. Those values hang on the overlap, and on giving electrons and holes the same relaxation time.", "The undoped values hang on the overlap, and the coefficient above all on the assumption that electrons and holes have the same relaxation time.", "The highest power factor is sought among the dopings of 10¹⁷ to 10²¹ per cm³ that give the coefficient the carriers' own sign, and leave the Fermi level within 0.5 eV of the overlap. At 300, 600 and 900 K its coefficient is under 100 μV/K in size, so the carriers' own conduction of heat would leave a poor thermoelectric.", "The remaining notes are on the crystal's structure and ground state.", "Learned potentials relaxed some other structures of this formula and put them higher, and DFT didn't calculate them, so one may still be lower.", "The ground state's bands, in r²SCAN, touch or overlap only slightly, and that functional can close a real gap."]}, "run_times": {"this_property": ["r²SCAN+SOC single point with band energies, 5 runs (4 atoms, 9×9×9 k-mesh): from 8 s (bands at 4 k-points) to 13 s (bands at 29 k-points) on 4 vCPUs, summing to 51 s.", "r²SCAN+SOC single point with band energies, 3 runs (4 atoms, 9×9×9 k-mesh): from 9 s (bands at 132 k-points) to 13 s (bands at 248 k-points) on 16 vCPUs (AMD EPYC), summing to 32 s.", "Gaussian-process model of a hybrid's correction to the bands, 3 runs: 2 to 3 s each on 4 vCPUs (AMD EPYC), summing to 7 s.", "HSE06+SOC single point with band energies, 2 runs (4 atoms, 5×5×5 k-mesh, light settings): 41 s (bands at 20 k-points) and 54 s (bands at 27 k-points) on 16 vCPUs (AMD EPYC).", "BoltzTraP2, band interpolation and Boltzmann transport (4 atoms, 12 bands, 594 irreducible k-points): 35 s on 4 vCPUs (AMD EPYC).", "BoltzTraP2, band interpolation and search for valleys (4 atoms, 12 bands, 594 irreducible k-points): 34 s on 4 vCPUs (AMD EPYC).", "Together these used 42 vCPU-minutes."]}}